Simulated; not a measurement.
{"formula": "Ce3Ga", "space_group": "Pm-3m", "property": "plasma frequency and Fermi velocity", "method": {"name": "r²SCAN", "program": "The DFT code and BoltzTraP2 26.3.1", "known_error": "In our tests on 28 metals, its plasma frequencies missed the measured ones by 13% in the median and were mostly too high, most of all in the magnets Fe and FeSn, at 1.7 and 2.6 times the measured."}, "notes": ["BoltzTraP2 interpolated the bands from 489 irreducible k-points. The sums over the Fermi surface are at 300 K, without spin–orbit coupling. The plasma frequency is Drude's, unscreened. All electrons are taken to have one mean free path λ, which isn't calculated. Correlations that make electrons heavier are left out.", "These are the figures of the magnetic order that is given, and can change much with that order.", "Where Ce's 4f states lie at the Fermi level, their correlation can make the real velocity and plasma frequency far lower.", "The remaining notes are on the crystal's structure and ground state.", "r²SCAN leaves the 4f electron of trivalent Ce at the Fermi level, which can make an insulator a metal. A partly filled 4f shell has several states in r²SCAN, and a calculation can end in one that is up to 0.1 eV per atom above the lowest.", "r²SCAN can give a metal moments that are too large, or that the real one lacks, and can choose the wrong order."], "caution": "The crystal's structure or ground state is in some doubt; see the notes after the results.", "values": {"plasma_frequency_eV": 2.83, "rms_fermi_velocity_1e5_m_per_s": 2.24, "resistivity_times_mean_free_path_1e-16_ohm_m2": 17.7, "spin_polarisation_of_current_percent": -55}, "structure": {"cell": {"a": 4.7}, "sites": [["Ce", "3c", 0, 0.5, 0.5], ["Ga", "1a", 0, 0, 0]], "relaxed_in": "r²SCAN", "starting_structure": "a calculated one from the Materials Project"}, "ground_state": {"method": "r²SCAN", "program": "dft", "energy_above_hull_meV_per_atom": 3, "magnetic_order": "ferromagnetic"}, "notes_on_the_results": {"notes": ["The mean plasma frequency is 1.34 eV for the majority spin and 2.49 eV for the minority spin, which add in squares. In these sums the two spins have 1.26 and 0.34 states per eV and atom, with root-mean-square velocities of 1.20 and 4.26 × 10⁵ m/s. With one relaxation time, the current's spin polarisation is 55%, in favour of the minority spin.", "The remaining notes are on the crystal's structure and ground state.", "Learned potentials relaxed some other structures of this formula and put them higher, and DFT didn't calculate them, so one may still be lower."]}, "run_times": {"this_property": ["r²SCAN single point with band energies, 2 runs (4 atoms, 2,048 k-points, spin-polarised): 54 s (bands at 40 k-points) and 62 s (bands at 85 k-points) on 4 vCPUs (AMD EPYC).", "r²SCAN single point with band energies, 5 runs (4 atoms, 2,048 k-points, spin-polarised): from 25 s (bands at 320 k-points) to 38 s (bands at 489 k-points) on 16 vCPUs (AMD EPYC), summing to 2.7 min.", "BoltzTraP2, band interpolation and Boltzmann transport, 4 runs (4 atoms, 22 bands): from 7 s (40 irreducible k-points) to 13 s (489 irreducible k-points) on 4 vCPUs (Intel Xeon), summing to 39 s.", "Together these used 53 vCPU-minutes."]}}